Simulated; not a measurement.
{"material": "amorphous Sc₂O₃ on monolayer MoSe₂", "family": "amorphous insulators on monolayer channels", "design": {"channel": "MoSe2", "host": "Sc", "guest": null, "share": 0.5, "nitrogen": 0}, "what": "one periodic stack of amorphous Sc₂O₃ and monolayer MoSe₂, with two interfaces", "formula": "Mo12Sc50H8O79Se24", "method": "A stack is periodic, with one perfect trigonal prismatic sheet of 12 formula units between the two faces of a film of the insulator. The film was melted and quenched alone by the learned potential PET-MAD, with every mass set to 25 u, and four hydrogens on each face, which extra anions balance (two H₂O in an oxide). Restraints kept it within 21 Å, the anions apart, and each hydrogen on an anion near its face. That potential, with D3's dispersion, laid the sheet on the film and set the stack's height. Then r²SCAN+rVV10 relaxed its atoms for up to about eight steps at Γ, and r²SCAN at one other k-point lined up the sheet and the film's middle by the potentials at their atoms. The insulator's edges are medians over 6 cells of the glass alone, which PET-MAD quenched and r²SCAN relaxed. They are from PBE0 with 1/ε∞ of exact exchange, in one snapshot of PET-MAD's zero-point and 300 K vibrations. The sheet is cut from the 2H crystal, as r²SCAN+rVV10 relaxes that. Its edges are the free sheet's in HSE06, each moved as spin–orbit coupling moves r²SCAN's. The code is our DFT code, but for the crystal, the spin–orbit shifts and the glass's ε∞, which are VASP's.", "check_against_measurements": {"summary": "This method failed its check, against 20 barriers for holes by photoemission on MoS₂ and WS₂ of one or more layers. A change of insulator was 1.31 eV off (root mean square), where 0.5 was allowed and predicting no change gives 1.28. The values were 1.0 eV off, and the worst, one each of TiO₂ and ZnO, 2.5 eV. Three changes of channel on silica were 0.95 eV off, against 0.57. Six conduction edges by internal photoemission were from 0.4 eV too low to 1.4 eV too high. These figures are from before hydrogen was tethered to the anions in the melt. The channel's gap, which the barrier for electrons subtracts, is unchecked, as are the density, the permittivity and the bonds.", "properties": {}}, "caveats": ["The barriers rest on the dipoles of the film's faces, which the potential and the assumed amount of hydrogen set, and the standard errors leave that out. The potential feels no long-range field, and nothing keeps a film unpolarised. So a stack's barriers are for the film's middle, between faces whose own can differ by 2 eV. An insulator that is grown on a sheet may meet it quite differently, and its screening of the sheet's gap isn't included.", "A stack has a gap if r²SCAN gives it over 0.3 eV at its one k-point. The others are averaged in, and the mean is unsound if they are the majority.", "By our own rule, a cell is partly crystallised if its cations' strongest Bragg peak is over half a perfect crystal's. Glassy ones have 0.15 to 0.4 of it, and some lie between.", "The hybrid's gaps of these glasses can miss those of real films by about 2 eV either way. Silica's is 9.9 eV against a measured 8.9 (Afanas'ev and Stesmans, 2000).", "The quick quench leaves defects in some films, such as molecules of water, or silicon with under four anions."], "this_stack": {"electron_barrier_ev": 2.28, "hole_barrier_ev": 1.699, "r2scan_gap_at_one_k_point_ev": 1.992}, "mean_of_all_stacks": {"electron_barrier_ev": 2.256, "hole_barrier_ev": 1.722, "percent_with_a_gap": 100.0}, "partly_crystallised": false, "strongest_bragg_peak_of_the_cations": 0.318, "closest_pair_across_without_hydrogen": {"atoms": "Se–O", "angstrom": 2.99}, "hydrogens_on_no_anion": 0, "quench_ps": 13.8, "structure_from_learned_potential": {"lattice_angstrom": [[11.46, 0.0, 0.0], [-5.73, 9.924, 0.0], [0.0, 0.0, 24.362]], "sites_fractional": [["Mo", 0.1952, 0.6628, 0.0645], ["Se", 0.8627, 0.3298, 0.9967], ["Se", 0.8629, 0.33, 0.1325], ["Mo", 0.3631, 0.9986, 0.0646], ["Se", 0.0295, 0.6633, 0.9967], ["Se", 0.0297, 0.6636, 0.1326], ["Mo", 0.1959, 0.1627, 0.0642], ["Se", 0.8629, 0.8294, 0.9967], ["Se", 0.8628, 0.83, 0.1329], ["Mo", 0.3659, 0.4975, 0.0636], ["Se", 0.0288, 0.1628, 0.9965], ["Se", 0.0281, 0.1621, 0.1318], ["Mo", 0.5318, 0.8299, 0.0642], ["Se", 0.1964, 0.4964, 0.9964], ["Se", 0.1988, 0.4958, 0.1312], ["Mo", 0.5313, 0.3293, 0.0642], ["Se", 0.1958, 0.9965, 0.9965], ["Se", 0.1961, 0.9973, 0.1328], ["Mo", 0.6974, 0.6629, 0.0649], ["Se", 0.3636, 0.3292, 0.996], ["Se", 0.3656, 0.3307, 0.1307], ["Mo", 0.862, 0.9956, 0.0644], ["Se", 0.5323, 0.6638, 0.9963], ["Se", 0.5308, 0.6633, 0.1321], ["Mo", 0.6958, 0.1628, 0.0646], ["Se", 0.3628, 0.8309, 0.9976], ["Se", 0.3637, 0.8302, 0.1307], ["Mo", 0.8632, 0.4968, 0.0648], ["Se", 0.53, 0.1628, 0.9964], ["Se", 0.5296, 0.163, 0.1326], ["Mo", 0.0296, 0.83, 0.0649], ["Se", 0.6973, 0.4967, 0.9966], ["Se", 0.6962, 0.4955, 0.1328], ["Mo", 0.0287, 0.3288, 0.0645], ["Se", 0.6963, 0.9966, 0.9962], ["Se", 0.6961, 0.9966, 0.1325], ["O", 0.5172, 0.2135, 0.7885], ["O", 0.662, 0.9118, 0.2737], ["O", 0.218, 0.4107, 0.4794], ["O", 0.7556, 0.8993, 0.4315], ["O", 0.4952, 0.9548, 0.3382], ["O", 0.7218, 0.5338, 0.2824], ["O", 0.6136, 0.0247, 0.6062], ["Sc", 0.222, 0.5073, 0.4026], ["Sc", 0.6953, 0.2374, 0.7593], ["O", 0.2766, 0.3096, 0.7091], ["Sc", 0.5112, 0.3379, 0.3868], ["Sc", 0.8787, 0.4255, 0.5561], ["O", 0.3191, 0.8399, 0.2594], ["O", 0.7648, 0.1848, 0.6897], ["Sc", 0.7553, 0.9115, 0.3495], ["O", 0.0134, 0.1493, 0.7744], ["Sc", 0.573, 0.5758, 0.3102], ["Sc", 0.9576, 0.3357, 0.6551], ["O", 0.2067, 0.8647, 0.3555], ["Sc", 0.3335, 0.8299, 0.4045], ["Sc", 0.3893, 0.4052, 0.5118], ["O", 0.3088, 0.744, 0.5774], ["O", 0.7007, 0.3313, 0.3798], ["Sc", 0.3851, 0.0372, 0.3111], ["O", 0.0264, 0.4991, 0.4943], ["O", 0.2048, 0.5195, 0.8138], ["Sc", 0.3704, 0.3983, 0.6333], ["O", 0.3279, 0.6728, 0.4554], ["Sc", 0.4259, 0.8327, 0.6453], ["O", 0.3921, 0.1954, 0.6485], ["O", 0.0212, 0.1087, 0.3393], ["O", 0.7295, 0.9336, 0.8528], ["Sc", 0.1168, 0.1308, 0.7105], ["Sc", 0.5759, 0.6967, 0.7078], ["O", 0.5401, 0.5062, 0.6852], ["O", 0.7361, 0.9082, 0.7271], ["Sc", 0.2413, 0.5682, 0.5351], ["O", 0.5616, 0.7354, 0.3594], ["O", 0.8609, 0.2627, 0.7996], ["O", 0.5891, 0.8633, 0.5271], ["Sc", 0.0, 0.3066, 0.4806], ["Sc", 0.2366, 0.6529, 0.7461], ["O", 0.5117, 0.9287, 0.4411], ["O", 0.8619, 0.8248, 0.3365], ["O", 0.4514, 0.9973, 0.6972], ["Sc", 0.4394, 0.275, 0.7262], ["O", 0.0167, 0.3766, 0.4024], ["O", 0.9424, 0.5322, 0.3353], ["Sc", 0.1332, 0.6907, 0.3048], ["Sc", 0.7259, 0.082, 0.5311], ["O", 0.4444, 0.1255, 0.3939], ["Sc", 0.0978, 0.6532, 0.6203], ["O", 0.0198, 0.7769, 0.2795], ["O", 0.2051, 0.7673, 0.6844], ["Sc", 0.9291, 0.9561, 0.469], ["O", 0.9918, 0.1758, 0.6603], ["Sc", 0.5683, 0.1579, 0.6413], ["O", 0.0412, 0.7409, 0.5645], ["O", 0.4388, 0.6107, 0.2616], ["O", 0.3557, 0.9907, 0.5943], ["Sc", 0.9298, 0.8328, 0.5872], ["O", 0.5453, 0.68, 0.7927], ["O", 0.3433, 0.816, 0.7971], ["O", 0.3605, 0.1869, 0.5093], ["O", 0.6804, 0.3121, 0.5894], ["O", 0.1008, 0.99, 0.646], ["O", 0.2584, 0.8865, 0.4732], ["O", 0.607, 0.0336, 0.7925], ["O", 0.1853, 0.3961, 0.3306], ["O", 0.7677, 0.4557, 0.4973], ["O", 0.0986, 0.4854, 0.5975], ["O", 0.1134, 0.5451, 0.2461], ["Sc", 0.2374, 0.2457, 0.3257], ["O", 0.6643, 0.5629, 0.3832], ["Sc", 0.9652, 0.2491, 0.3367], ["O", 0.5668, 0.1142, 0.5067], ["O", 0.205, 0.2909, 0.2411], ["O", 0.5189, 0.4115, 0.576], ["O", 0.8623, 0.774, 0.5045], ["Sc", 0.5209, 0.8316, 0.8265], ["Sc", 0.5581, 0.7772, 0.4494], ["O", 0.895, 0.5097, 0.6317], ["Sc", 0.8504, 0.6458, 0.3441], ["O", 0.7471, 0.6739, 0.6093], ["O", 0.2375, 0.0807, 0.2992], ["Sc", 0.7489, 0.3736, 0.298], ["Sc", 0.5742, 0.2943, 0.5215], ["Sc", 0.047, 0.7782, 0.4825], ["O", 0.4203, 0.709, 0.8865], ["Sc", 0.7538, 0.0041, 0.6552], ["Sc", 0.4695, 0.7845, 0.2987], ["Sc", 0.6764, 0.0891, 0.2856], ["O", 0.7668, 0.1041, 0.3593], ["O", 0.2245, 0.2637, 0.5809], ["Sc", 0.2585, 0.1015, 0.5765], ["O", 0.5855, 0.7991, 0.6393], ["Sc", 0.0151, 0.135, 0.5795], ["O", 0.8536, 0.2744, 0.2765], ["Sc", 0.4143, 0.0112, 0.7774], ["O", 0.0718, 0.4568, 0.7181], ["O", 0.2959, 0.2423, 0.4039], ["O", 0.0746, 0.0009, 0.5371], ["Sc", 0.0528, 0.343, 0.7822], ["Sc", 0.2602, 0.9698, 0.6734], ["Sc", 0.0671, 0.9446, 0.3377], ["Sc", 0.8045, 0.0539, 0.7857], ["O", 0.7992, 0.238, 0.465], ["Sc", 0.6013, 0.7096, 0.5695], ["Sc", 0.6823, 0.4764, 0.6346], ["Sc", 0.6267, 0.1227, 0.4143], ["Sc", 0.249, 0.4792, 0.2565], ["O", 0.8927, 0.2501, 0.572], ["Sc", 0.7155, 0.5904, 0.4641], ["O", 0.6337, 0.3267, 0.6976], ["O", 0.937, 0.1182, 0.5007], ["Sc", 0.8808, 0.4478, 0.425], ["O", 0.5339, 0.4001, 0.4635], ["O", 0.3909, 0.6828, 0.7031], ["O", 0.5726, 0.1886, 0.2807], ["O", 0.8411, 0.9572, 0.5923], ["O", 0.2745, 0.6676, 0.3483], ["Sc", 0.4193, 0.9181, 0.5254], ["Sc", 0.2771, 0.0797, 0.4411], ["O", 0.5652, 0.6268, 0.4915], ["O", 0.4415, 0.3892, 0.3206], ["O", 0.9182, 0.6455, 0.426], ["O", 0.2675, 0.0639, 0.7437], ["O", 0.0731, 0.9469, 0.4248], ["O", 0.3886, 0.5438, 0.5742], ["H", 0.9654, 0.7646, 0.2475], ["H", 0.307, 0.8375, 0.2201], ["H", 0.0223, 0.4683, 0.247], ["H", 0.2243, 0.2451, 0.2127], ["H", 0.3672, 0.7258, 0.9124], ["H", 0.261, 0.5661, 0.8455], ["H", 0.7638, 0.881, 0.8696], ["H", 0.478, 0.5962, 0.8087]]}, "structure_after_r2scan": {"lattice_angstrom": [[11.46, 0.0, 0.0], [-5.73, 9.924, 0.0], [0.0, 0.0, 24.362]], "sites_fractional": [["Mo", 0.2614, 0.6911, 0.0636], ["Se", 0.928, 0.3572, 0.9945], ["Se", 0.9272, 0.3567, 0.1309], ["Mo", 0.4284, 0.0257, 0.0639], ["Se", 0.0959, 0.6911, 0.9947], ["Se", 0.0941, 0.6918, 0.1311], ["Mo", 0.2608, 0.1906, 0.0628], ["Se", 0.9276, 0.8561, 0.9941], ["Se", 0.9276, 0.8574, 0.1306], ["Mo", 0.4295, 0.5249, 0.063], ["Se", 0.0944, 0.1906, 0.994], ["Se", 0.0907, 0.1871, 0.1299], ["Mo", 0.5956, 0.8573, 0.0628], ["Se", 0.2615, 0.5241, 0.9954], ["Se", 0.2614, 0.5227, 0.131], ["Mo", 0.5958, 0.3575, 0.0631], ["Se", 0.2624, 0.0247, 0.9948], ["Se", 0.2605, 0.0246, 0.1317], ["Mo", 0.7609, 0.69, 0.0627], ["Se", 0.4288, 0.3578, 0.9949], ["Se", 0.4292, 0.3576, 0.1309], ["Mo", 0.9265, 0.023, 0.0617], ["Se", 0.5946, 0.6909, 0.9942], ["Se", 0.596, 0.6912, 0.1314], ["Mo", 0.7611, 0.1902, 0.0626], ["Se", 0.4282, 0.8597, 0.996], ["Se", 0.4301, 0.8583, 0.1312], ["Mo", 0.9285, 0.5243, 0.0628], ["Se", 0.5943, 0.1905, 0.9948], ["Se", 0.5963, 0.1917, 0.1317], ["Mo", 0.0952, 0.8579, 0.0626], ["Se", 0.7614, 0.5235, 0.9945], ["Se", 0.7624, 0.5244, 0.1313], ["Mo", 0.0937, 0.3561, 0.0629], ["Se", 0.76, 0.0236, 0.9938], ["Se", 0.7619, 0.024, 0.131], ["O", 0.4963, 0.2088, 0.7891], ["O", 0.6469, 0.9088, 0.2736], ["O", 0.2004, 0.4028, 0.4791], ["O", 0.7387, 0.8937, 0.4318], ["O", 0.4788, 0.9492, 0.338], ["O", 0.7067, 0.5289, 0.2838], ["O", 0.5953, 0.0161, 0.6094], ["Sc", 0.2058, 0.4994, 0.4025], ["Sc", 0.674, 0.2288, 0.761], ["O", 0.2606, 0.3034, 0.7091], ["Sc", 0.4949, 0.3308, 0.3872], ["Sc", 0.8595, 0.4127, 0.5586], ["O", 0.3032, 0.8302, 0.2583], ["O", 0.7612, 0.1658, 0.6995], ["Sc", 0.7398, 0.9067, 0.3498], ["O", 0.9934, 0.1489, 0.7739], ["Sc", 0.5598, 0.572, 0.3109], ["Sc", 0.943, 0.3207, 0.6582], ["O", 0.1899, 0.8572, 0.3545], ["Sc", 0.3156, 0.8221, 0.4038], ["Sc", 0.3677, 0.3911, 0.5118], ["O", 0.2908, 0.7351, 0.5785], ["O", 0.685, 0.3252, 0.3806], ["Sc", 0.3694, 0.0317, 0.3105], ["O", 0.0069, 0.4865, 0.4963], ["O", 0.1843, 0.5161, 0.8167], ["Sc", 0.352, 0.3859, 0.6327], ["O", 0.3085, 0.6653, 0.4559], ["Sc", 0.4071, 0.8254, 0.6471], ["O", 0.3695, 0.187, 0.6482], ["O", 0.0047, 0.1034, 0.3379], ["O", 0.7127, 0.9292, 0.8491], ["Sc", 0.101, 0.1252, 0.7124], ["Sc", 0.5569, 0.686, 0.709], ["O", 0.5223, 0.4926, 0.686], ["O", 0.7116, 0.8932, 0.7282], ["Sc", 0.2218, 0.5585, 0.5363], ["O", 0.5459, 0.7318, 0.3596], ["O", 0.839, 0.2608, 0.8039], ["O", 0.5695, 0.8555, 0.5277], ["Sc", 0.9837, 0.2977, 0.4808], ["Sc", 0.2168, 0.6469, 0.7478], ["O", 0.4935, 0.9206, 0.4407], ["O", 0.845, 0.8177, 0.3365], ["O", 0.4304, 0.9914, 0.6985], ["Sc", 0.4245, 0.2723, 0.7262], ["O", 0.0004, 0.3701, 0.403], ["O", 0.9267, 0.5256, 0.3345], ["Sc", 0.1154, 0.6816, 0.3037], ["Sc", 0.7079, 0.0733, 0.5334], ["O", 0.4277, 0.1182, 0.3938], ["Sc", 0.0779, 0.6438, 0.6212], ["O", 0.0043, 0.7709, 0.2793], ["O", 0.1861, 0.759, 0.6853], ["Sc", 0.9118, 0.9485, 0.4693], ["O", 0.984, 0.1695, 0.6598], ["Sc", 0.5353, 0.1442, 0.6393], ["O", 0.0263, 0.7359, 0.5652], ["O", 0.4287, 0.6089, 0.2611], ["O", 0.3407, 0.984, 0.5954], ["Sc", 0.9091, 0.8214, 0.5876], ["O", 0.531, 0.6704, 0.7942], ["O", 0.324, 0.8104, 0.7982], ["O", 0.3433, 0.1775, 0.5092], ["O", 0.661, 0.2997, 0.5898], ["O", 0.0817, 0.9813, 0.6451], ["O", 0.2415, 0.8802, 0.4729], ["O", 0.5847, 0.028, 0.7925], ["O", 0.1661, 0.3885, 0.3296], ["O", 0.7503, 0.4465, 0.4989], ["O", 0.0781, 0.4757, 0.5991], ["O", 0.0997, 0.5369, 0.2441], ["Sc", 0.2222, 0.2412, 0.3257], ["O", 0.649, 0.5583, 0.3846], ["Sc", 0.9485, 0.2442, 0.3364], ["O", 0.5489, 0.1032, 0.5083], ["O", 0.2167, 0.2974, 0.2391], ["O", 0.5008, 0.4, 0.5759], ["O", 0.8449, 0.7661, 0.5047], ["Sc", 0.5068, 0.8271, 0.8239], ["Sc", 0.5413, 0.7701, 0.4494], ["O", 0.8736, 0.5058, 0.6315], ["Sc", 0.8345, 0.6395, 0.3467], ["O", 0.7249, 0.6633, 0.6084], ["O", 0.223, 0.0764, 0.2999], ["Sc", 0.7349, 0.3696, 0.2988], ["Sc", 0.5571, 0.2858, 0.5214], ["Sc", 0.0306, 0.7732, 0.4835], ["O", 0.4083, 0.7157, 0.8882], ["Sc", 0.7327, 0.9899, 0.6562], ["Sc", 0.4552, 0.7805, 0.2982], ["Sc", 0.66, 0.0845, 0.2867], ["O", 0.7509, 0.0994, 0.3601], ["O", 0.2085, 0.2545, 0.579], ["Sc", 0.2392, 0.0899, 0.5763], ["O", 0.5639, 0.7868, 0.6399], ["Sc", 0.9983, 0.1245, 0.5801], ["O", 0.8368, 0.2684, 0.2761], ["Sc", 0.3926, 0.0054, 0.7787], ["O", 0.0518, 0.4494, 0.7205], ["O", 0.2798, 0.2371, 0.4041], ["O", 0.0558, 0.99, 0.5363], ["Sc", 0.0295, 0.3393, 0.7866], ["Sc", 0.2372, 0.9598, 0.6748], ["Sc", 0.0505, 0.9379, 0.3367], ["Sc", 0.785, 0.0539, 0.7817], ["O", 0.7819, 0.2299, 0.4663], ["Sc", 0.5786, 0.6991, 0.5697], ["Sc", 0.6646, 0.4667, 0.6342], ["Sc", 0.6096, 0.1149, 0.4149], ["Sc", 0.2401, 0.4773, 0.2564], ["O", 0.8727, 0.2374, 0.5757], ["Sc", 0.6981, 0.582, 0.4658], ["O", 0.6134, 0.3095, 0.6961], ["O", 0.9181, 0.1096, 0.5022], ["Sc", 0.863, 0.4382, 0.4275], ["O", 0.5172, 0.3921, 0.4639], ["O", 0.3752, 0.6796, 0.7068], ["O", 0.5557, 0.1838, 0.2817], ["O", 0.8227, 0.9471, 0.5934], ["O", 0.2577, 0.6598, 0.3478], ["Sc", 0.4001, 0.907, 0.5249], ["Sc", 0.2601, 0.0722, 0.4406], ["O", 0.547, 0.6191, 0.4915], ["O", 0.4261, 0.3863, 0.3221], ["O", 0.902, 0.6364, 0.4275], ["O", 0.2453, 0.0563, 0.7439], ["O", 0.0557, 0.9401, 0.4241], ["O", 0.3694, 0.5325, 0.5745], ["H", 0.937, 0.7471, 0.2512], ["H", 0.2912, 0.8273, 0.2191], ["H", 0.0088, 0.4595, 0.2453], ["H", 0.2743, 0.2756, 0.218], ["H", 0.3354, 0.7291, 0.8998], ["H", 0.2445, 0.5611, 0.8473], ["H", 0.7463, 0.8712, 0.8608], ["H", 0.4645, 0.587, 0.8108]]}, "definitions": "The barrier for holes is the channel's valence edge less the insulator's, and that for electrons is the insulator's conduction edge less the channel's. By our own rule, the glass's valence edge passes over one filled level for every 20 anions, which in oxides usually puts it 0.2 to 0.7 eV under the highest, and with nitrogen can put it further. Its conduction edge passes over up to as many empty levels that are spread over fewer than ten atoms.", "run_times": ["r²SCAN and HSE06 on the channel in our DFT code, 2 runs (3 to 12 atoms): 10 to 58 s each on 16 vCPUs (AMD EPYC).", "melt, quench and vibrations of the glass with PET-MAD, 6 runs (105 atoms): 959 to 2,937 s each on 4 vCPUs (AMD EPYC, Intel Xeon).", "r²SCAN relaxation of the glass in our DFT code, 6 runs (105 atoms): 75 to 466 s each on 16 vCPUs (AMD EPYC, Intel Xeon).", "levels of the glass in our DFT code, once with HSE06 and twice with dielectric-dependent PBE0, 6 runs (105 atoms): 253 to 497 s each on 16 vCPUs (AMD EPYC).", "melt and quench of the film with PET-MAD, 16 runs (137 atoms): 1,564 to 3,142 s each on 4 vCPUs (AMD EPYC).", "relaxation of the sheet on the film with PET-MAD and D3, 16 runs (173 atoms): 269 to 439 s each on 4 vCPUs (AMD EPYC, Intel Xeon).", "r²SCAN+rVV10 relaxation of the stack in our DFT code, 16 runs (173 atoms): 77 to 180 s each on 16 vCPUs (AMD EPYC, Intel Xeon)."]}